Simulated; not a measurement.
{"series": "On surfaces of AlF₃, a metal atom takes 3 tfac in exchange for the surface's halide", "what_changes": "the face or the site", "about": "These values are gathered from the members' own records, and the series may have further members that aren't given here. A pair of members is compared in the methods that have both. The methods disagree on it if two put it in opposite orders, each by more than any stated margin, and it's otherwise too close to tell if one is within that margin. Signs are counted likewise. A percentage is null where the mean size is within the margin. Agreement between methods doesn't show that they're right.", "quantities": [{"quantity": "the energy to take up the last ligand from its acid, in eV", "methods_and_checks": ["A model of a step in thermal atomic layer etching. Materials and reagents are varied systematically, so this pair needn't be a known or workable etch. Each value is the energy of its equation's right side less the left, so a large positive one is a very unfavourable step. What isn't in square brackets is a gas. Each gas is the one written molecule, though some would condense or form dimers, as those of Al and Ga do strongly. Plane-wave PAW DFT, with no zero-point terms. Learned potentials proposed the structures, r²SCAN+rVV10 converged them, and any other method is a single point on those. RPBE has no dispersion term, so can put a state that dispersion binds, as it does a large adsorbed molecule, far too high. This sort missed our check against the temperatures at which chlorosilanes and TiCl₄ begin to etch fluoride powders, which tests only an order. Over 17 cases, the energy of an atom's whole removal from one flat face in r²SCAN+rVV10 put 28 of 38 like pairs (74%) in the measured order, where the mark was 75% and chance gives 50%. Those cases rest on seven slabs, and no other ligand or sort of surface was tested. With two or more ligands on the atom, one search alone can miss a far lower form. "], "members": [{"member": "α-AlF₃(01-12) at its fivefold site", "note": "[Al with 2 tfac] + Htfac → [Al with 3 tfac] + HF. tfac is trifluoroacetylacetonate. By a learned potential, the surface with 3 tfac on its Al atom and 3 F fewer is metastable by about 2.5 eV.", "r²SCAN+rVV10": 1.16, "HSE06-D3(BJ)": 1.32, "rev-vdW-DF2": 1.2}, {"member": "α-AlF₃(01-12) at its sixfold site", "note": "[Al with 2 tfac] + Htfac → [Al with 3 tfac] + HF. With 3 tfac, the Al atom has moved 2.1 Å from its site, and is already partly removed. tfac is trifluoroacetylacetonate. By a learned potential, the surface with 3 tfac on its Al atom and 3 F fewer is metastable by about 1.5 eV. Its own record lists a doubt.", "r²SCAN+rVV10": 1.03, "HSE06-D3(BJ)": 0.85, "rev-vdW-DF2": 0.97, "RPBE": 1.37, "ωB97M-V": 0.88}, {"member": "α-AlF₃(01-12) with one added AlF₃ unit", "note": "[Al with 2 tfac] + Htfac → [Al with 3 tfac] + HF. tfac is trifluoroacetylacetonate. By a learned potential, the surface with 3 tfac on its Al atom and 3 F fewer is metastable by about 0.9 eV.", "r²SCAN+rVV10": -0.18, "HSE06-D3(BJ)": -0.08, "rev-vdW-DF2": 0.0, "RPBE": 1.02, "ωB97M-V": -0.27}]}, {"quantity": "the energy for the atom to leave with its ligands, in eV", "methods_and_checks": ["A model of a step in thermal atomic layer etching. Materials and reagents are varied systematically, so this pair needn't be a known or workable etch. Each value is the energy of its equation's right side less the left, so a large positive one is a very unfavourable step. What isn't in square brackets is a gas. Each gas is the one written molecule, though some would condense or form dimers, as those of Al and Ga do strongly. Plane-wave PAW DFT, with no zero-point terms. Learned potentials proposed the structures, r²SCAN+rVV10 converged them, and any other method is a single point on those. RPBE has no dispersion term, so can put a state that dispersion binds, as it does a large adsorbed molecule, far too high. This sort missed our check against the temperatures at which chlorosilanes and TiCl₄ begin to etch fluoride powders, which tests only an order. Over 17 cases, the energy of an atom's whole removal from one flat face in r²SCAN+rVV10 put 28 of 38 like pairs (74%) in the measured order, where the mark was 75% and chance gives 50%. Those cases rest on seven slabs, and no other ligand or sort of surface was tested. With two or more ligands on the atom, one search alone can miss a far lower form. "], "members": [{"member": "α-AlF₃(01-12) at its fivefold site", "note": "[Al with 3 tfac] → [vacancy] + Al(tfac)₃. By a learned potential, the surface with 3 tfac on its Al atom and 3 F fewer is metastable by about 2.5 eV. In r²SCAN+rVV10 the vacancy can heal by 0.7 eV.", "r²SCAN+rVV10": 3.9, "HSE06-D3(BJ)": 2.99, "rev-vdW-DF2": 2.77, "ωB97M-V": 3.72}, {"member": "α-AlF₃(01-12) at its sixfold site", "note": "[Al with 3 tfac] → [vacancy] + Al(tfac)₃. With 3 tfac, the Al atom has moved 2.1 Å from its site, and is already partly removed. By a learned potential, the surface with 3 tfac on its Al atom and 3 F fewer is metastable by about 1.5 eV. In r²SCAN+rVV10 the vacancy can heal by 0.8 eV. Its own record lists a doubt.", "r²SCAN+rVV10": 4.83, "HSE06-D3(BJ)": 4.05, "rev-vdW-DF2": 3.64, "RPBE": -0.23, "ωB97M-V": 4.7}, {"member": "α-AlF₃(01-12) with one added AlF₃ unit", "note": "[Al with 3 tfac] → [vacancy] + Al(tfac)₃. By a learned potential, the surface with 3 tfac on its Al atom and 3 F fewer is metastable by about 0.9 eV.", "r²SCAN+rVV10": 3.97, "HSE06-D3(BJ)": 3.24, "rev-vdW-DF2": 2.99, "RPBE": -0.25, "ωB97M-V": 3.81}]}, {"quantity": "the energy of the whole removal from this site, in eV", "methods_and_checks": ["A model of a step in thermal atomic layer etching. Materials and reagents are varied systematically, so this pair needn't be a known or workable etch. Each value is the energy of its equation's right side less the left, so a large positive one is a very unfavourable step. What isn't in square brackets is a gas. Each gas is the one written molecule, though some would condense or form dimers, as those of Al and Ga do strongly. Plane-wave PAW DFT, with no zero-point terms. Learned potentials proposed the structures, r²SCAN+rVV10 converged them, and any other method is a single point on those. RPBE has no dispersion term, so can put a state that dispersion binds, as it does a large adsorbed molecule, far too high. This sort missed our check against the temperatures at which chlorosilanes and TiCl₄ begin to etch fluoride powders, which tests only an order. Over 17 cases, the energy of an atom's whole removal from one flat face in r²SCAN+rVV10 put 28 of 38 like pairs (74%) in the measured order, where the mark was 75% and chance gives 50%. Those cases rest on seven slabs, and no other ligand or sort of surface was tested. With two or more ligands on the atom, one search alone can miss a far lower form. "], "members": [{"member": "α-AlF₃(01-12) at its fivefold site", "note": "[surface] + 3 Htfac → [vacancy] + Al(tfac)₃ + 3 HF. In r²SCAN+rVV10 the vacancy can heal by 0.7 eV.", "r²SCAN+rVV10": 4.34, "HSE06-D3(BJ)": 3.93, "rev-vdW-DF2": 3.73, "RPBE": 2.99, "ωB97M-V": 3.96}, {"member": "α-AlF₃(01-12) at its sixfold site", "note": "[surface] + 3 Htfac → [vacancy] + Al(tfac)₃ + 3 HF. In r²SCAN+rVV10 the vacancy can heal by 0.8 eV. Its own record lists a doubt.", "r²SCAN+rVV10": 4.4, "HSE06-D3(BJ)": 4.0, "rev-vdW-DF2": 3.79, "RPBE": 3.07, "ωB97M-V": 4.02}, {"member": "α-AlF₃(01-12) with one added AlF₃ unit", "note": "[surface] + 3 Htfac → [vacancy] + Al(tfac)₃ + 3 HF.", "r²SCAN+rVV10": 2.15, "HSE06-D3(BJ)": 1.89, "rev-vdW-DF2": 1.83, "RPBE": 1.57, "ωB97M-V": 1.82}], "agreement": {"margin": 0.03, "all methods but RPBE": {"on_each_member's_sign": {"agree": 3, "disagree": 0}, "on_each_pair's_order": {"agree": 3, "disagree": 0}}, "all methods": {"on_each_member's_sign": {"agree": 3, "disagree": 0}, "on_each_pair's_order": {"agree": 3, "disagree": 0}}, "HSE06-D3(BJ) against r²SCAN+rVV10": {"on_each_member's_sign": {"agree": 3, "disagree": 0}, "on_each_pair's_order": {"agree": 3, "disagree": 0}, "mean_difference": -0.357, "mean_absolute_difference_as_percent_of_the_mean_size": 9.8, "mean_absolute_difference_in_changes_between_members_as_percent_of_their_mean_size": 6.7}, "rev-vdW-DF2 against r²SCAN+rVV10": {"on_each_member's_sign": {"agree": 3, "disagree": 0}, "on_each_pair's_order": {"agree": 3, "disagree": 0}, "mean_difference": -0.513, "mean_absolute_difference_as_percent_of_the_mean_size": 14.1, "mean_absolute_difference_in_changes_between_members_as_percent_of_their_mean_size": 12.9}, "ωB97M-V against r²SCAN+rVV10": {"on_each_member's_sign": {"agree": 3, "disagree": 0}, "on_each_pair's_order": {"agree": 3, "disagree": 0}, "mean_difference": -0.363, "mean_absolute_difference_as_percent_of_the_mean_size": 10.0, "mean_absolute_difference_in_changes_between_members_as_percent_of_their_mean_size": 2.2}, "RPBE against r²SCAN+rVV10": {"on_each_member's_sign": {"agree": 3, "disagree": 0}, "on_each_pair's_order": {"agree": 3, "disagree": 0}, "mean_difference": -1.09, "mean_absolute_difference_as_percent_of_the_mean_size": 29.9, "mean_absolute_difference_in_changes_between_members_as_percent_of_their_mean_size": 34.2}}}]}